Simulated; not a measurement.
{"material": "amorphous Si₉₀B₁₀ oxide", "family": "silicate glasses and oxynitrides", "design": {"base": "Si", "second": "B", "second_percent": 10, "third": null, "third_percent": 0, "fourth": null, "fourth_percent": 0, "nitrogen": 0}, "nominal_atomic_percent": {"B": 3.39, "O": 66.1, "Si": 30.51}, "method": "One cell of this glass, which learned potentials quenched from the melt and DFT then relaxed. One cell's values scatter about the glass's. Springs kept the hot anions from pairing. So fast a quench leaves more disorder than a real glass has, and the composition may really crystallise or unmix. VASP then calculated the cells in r²SCAN+rVV10 at one k-point, without spin. A cell counts as relaxed if no force is over 0.15 eV/Å. A learned potential proposes how the ions follow a strain or a field, and directions in which it slides are pinned. That can leave one cell's modulus a fifth too high. The moduli are Voigt's averages, an upper bound. Neighbours are counted within 1.32 times the cation's usual distance to its three nearest anions, and their means are over the cations. The mean bond length averages each kind of bond's median. The formation energy is from the elements' crystals and molecules, whose runs had their own cutoff and k-meshes, with no correction. The electrons' responses are plain r²SCAN's. The spectrum is of independent electrons on a finer mesh, with the empty bands raised by HSE06's shift. Tauc's line is fitted where α is 30,000 to 200,000 per cm, and no gap is given where it ends well below the cells' lowest transitions. The index is at 633 nm, from ε∞ in a finite field, with that spectrum's dispersion.", "check_against_measurements": {"summary": "Against measurements on dense films and bulk glasses of oxides and oxynitrides, this method's mean error, and its root-mean-square error in a change, were: density 1% low and 5% (45 cases); Young's modulus 18% low and 21% (29 cases); index 1% high and 3% (34 cases); dielectric constant κ 3% low and 37% (76 cases); Tauc gap 13% low and 23% (31 cases, and 1 with no value). Over amorphous materials of all sorts, they were 1% high and 2% for 50 bond lengths, and 1% high and 13% for 53 coordination numbers. No formation energy or thermal conductivity was compared.", "properties": {"density": {"bar": "met", "least_change_taken_as_resolved": "12%"}, "Young's modulus": {"bar": "missed, with an error in a change of 21% (23% among films), against a bar of 11% and 64% for predicting no change", "least_change_taken_as_resolved": "26%"}, "refractive index": {"bar": "missed, with an error in a change of 4.1% among films, against a bar of 3.5% and 19% for predicting no change", "least_change_taken_as_resolved": "7%"}, "dielectric constant κ": {"bar": "missed, with an error in a change of 37% (45% among films), against a bar of 15% and 90% for predicting no change", "least_change_taken_as_resolved": "57%"}, "Tauc gap": {"bar": "missed, with an error in a change of 23%, against a bar of 9% and 39% for predicting no change", "least_change_taken_as_resolved": "26%"}, "mean bond length": {"bar": "missed, with an error in a change of 2.7% among films, against a bar of 2% and 22% for predicting no change", "least_change_taken_as_resolved": "4%"}, "mean coordination number": {"bar": "missed, with an error in a change of 13% (15% among films), against a bar of 10% and 69% for predicting no change", "least_change_taken_as_resolved": "17%"}}}, "atoms_in_the_cell": {"B": 2, "O": 65, "Si": 31}, "density_g_per_cm3": 2.188, "youngs_modulus_gpa": 64.164, "mean_coordination": 3.97, "mean_bond_length_angstrom": 1.61, "formation_energy_ev_per_atom": -2.934, "static_dielectric_constant": 3.77, "refractive_index": 1.46, "tauc_gap_ev": 8.07, "bulk_modulus_gpa": 38.094, "shear_modulus_gpa": 26.313, "electronic_dielectric_constant": 2.11, "hse06_gap_between_levels_at_gamma_ev": 6.127, "failures": [], "structure_from_the_learned_potential": {"cubic_cell_side_angstrom": 11.381, "positions_angstrom": {"B": [[2.084, 7.785, 5.125], [9.638, 3.09, 0.986]], "O": [[1.435, 0.3, 5.003], [6.347, 8.453, 0.018], [7.389, 6.372, 1.501], [7.484, 0.018, 8.749], [7.273, 4.412, 3.163], [3.894, 0.838, 4.229], [0.093, 0.008, 1.849], [6.782, 0.434, 6.23], [10.865, 10.202, 5.282], [1.078, 6.884, 5.329], [2.347, 8.401, 9.814], [4.983, 5.521, 3.863], [10.487, 8.923, 1.961], [6.509, 4.013, 5.553], [5.369, 8.063, 3.215], [1.941, 9.077, 5.621], [7.722, 8.798, 2.169], [1.85, 1.317, 11.115], [9.061, 10.969, 2.689], [8.364, 9.701, 6.295], [2.706, 3.615, 8.449], [1.319, 9.25, 0.649], [9.649, 2.026, 1.848], [5.472, 7.147, 5.753], [2.468, 2.723, 4.107], [3.861, 7.831, 7.736], [9.236, 8.566, 4.212], [7.784, 3.22, 10.051], [9.023, 4.272, 1.305], [10.198, 3.006, 11.135], [3.231, 5.932, 9.472], [1.261, 9.611, 3.289], [3.187, 7.395, 4.447], [6.438, 7.437, 8.175], [0.959, 1.584, 8.654], [2.976, 0.042, 9.097], [1.326, 6.992, 7.886], [5.206, 0.982, 8.313], [5.633, 10.268, 1.678], [5.168, 4.097, 9.59], [10.03, 3.714, 8.649], [7.133, 5.76, 10.054], [9.177, 9.782, 9.498], [10.733, 5.557, 6.876], [7.676, 5.195, 7.555], [7.207, 2.55, 7.584], [8.967, 7.193, 8.859], [11.153, 8.137, 10.085], [9.386, 1.23, 9.405], [3.433, 2.038, 1.722], [4.435, 1.527, 10.753], [0.507, 3.274, 6.806], [2.715, 1.842, 6.617], [5.146, 3.004, 3.46], [9.654, 11.355, 0.055], [3.038, 3.729, 11.054], [5.726, 9.498, 6.702], [10.469, 8.064, 6.639], [9.183, 3.582, 6.184], [0.697, 10.573, 9.869], [6.669, 10.102, 4.245], [7.354, 10.965, 11.169], [8.937, 7.874, 11.355], [6.411, 4.162, 0.618], [4.948, 10.399, 10.348]], "Si": [[8.612, 11.245, 10.038], [9.926, 0.449, 1.535], [7.58, 7.75, 0.761], [6.068, 10.085, 0.072], [2.588, 1.396, 5.088], [4.462, 0.379, 9.596], [9.204, 9.366, 2.815], [9.731, 9.118, 5.674], [7.642, 3.816, 6.691], [1.566, 0.532, 9.713], [5.96, 4.242, 4.062], [4.742, 7.037, 4.322], [5.352, 7.985, 7.134], [6.891, 10.263, 5.87], [6.585, 4.253, 10.38], [7.533, 4.766, 1.634], [1.722, 2.6, 7.647], [7.58, 6.394, 8.625], [6.734, 1.008, 7.762], [3.545, 4.349, 9.631], [1.034, 10.157, 4.806], [1.029, 9.091, 10.436], [0.486, 9.819, 1.892], [9.344, 2.774, 9.768], [10.465, 3.992, 7.115], [2.693, 7.268, 8.72], [3.169, 2.175, 0.15], [6.211, 9.386, 2.894], [0.211, 6.884, 6.715], [9.555, 8.296, 9.902], [3.79, 2.191, 3.266]]}}, "structure_relaxed_by_dft": {"cubic_cell_side_angstrom": 11.361, "positions_angstrom": {"B": [[2.084, 7.774, 5.127], [9.631, 3.095, 0.982]], "O": [[1.423, 0.307, 5.023], [6.33, 8.429, 0.006], [7.371, 6.361, 1.509], [7.479, 0.025, 8.72], [7.272, 4.398, 3.164], [3.887, 0.819, 4.23], [0.095, 0.02, 1.854], [6.764, 0.449, 6.204], [10.831, 10.182, 5.241], [1.079, 6.867, 5.325], [2.356, 8.408, 9.786], [4.972, 5.503, 3.851], [10.477, 8.911, 1.967], [6.487, 4.006, 5.549], [5.371, 8.035, 3.191], [1.929, 9.066, 5.63], [7.707, 8.789, 2.155], [1.838, 1.316, 11.093], [9.041, 10.951, 2.699], [8.338, 9.686, 6.284], [2.699, 3.612, 8.451], [1.33, 9.251, 0.646], [9.628, 2.031, 1.849], [5.494, 7.139, 5.733], [2.471, 2.719, 4.108], [3.854, 7.801, 7.702], [9.197, 8.536, 4.206], [7.778, 3.2, 10.039], [9.011, 4.279, 1.288], [10.201, 3.003, 11.111], [3.229, 5.929, 9.469], [1.279, 9.607, 3.288], [3.197, 7.398, 4.456], [6.434, 7.431, 8.164], [0.938, 1.596, 8.634], [2.954, 0.055, 9.066], [1.322, 6.976, 7.882], [5.193, 0.981, 8.289], [5.611, 10.248, 1.663], [5.162, 4.082, 9.572], [10.012, 3.702, 8.621], [7.124, 5.742, 10.043], [9.157, 9.754, 9.482], [10.698, 5.554, 6.867], [7.666, 5.187, 7.54], [7.198, 2.553, 7.577], [8.964, 7.166, 8.847], [11.143, 8.117, 10.075], [9.388, 1.217, 9.392], [3.424, 2.008, 1.725], [4.423, 1.519, 10.73], [0.517, 3.285, 6.781], [2.725, 1.847, 6.619], [5.145, 2.984, 3.454], [9.624, 11.325, 0.069], [3.038, 3.727, 11.055], [5.7, 9.496, 6.694], [10.452, 8.061, 6.634], [9.166, 3.573, 6.155], [0.678, 10.558, 9.846], [6.651, 10.081, 4.234], [7.328, 10.947, 11.137], [8.925, 7.855, 11.343], [6.395, 4.143, 0.625], [4.923, 10.37, 10.315]], "Si": [[8.599, 11.219, 10.018], [9.904, 0.453, 1.544], [7.562, 7.732, 0.759], [6.046, 10.061, 0.058], [2.586, 1.392, 5.092], [4.444, 0.375, 9.568], [9.186, 9.346, 2.814], [9.703, 9.102, 5.662], [7.628, 3.811, 6.675], [1.544, 0.539, 9.689], [5.952, 4.228, 4.053], [4.743, 7.023, 4.31], [5.349, 7.973, 7.117], [6.869, 10.254, 5.857], [6.577, 4.233, 10.366], [7.522, 4.757, 1.633], [1.72, 2.606, 7.636], [7.57, 6.381, 8.614], [6.72, 1.013, 7.74], [3.541, 4.347, 9.629], [1.031, 10.143, 4.806], [1.032, 9.08, 10.416], [0.495, 9.81, 1.895], [9.341, 2.764, 9.75], [10.445, 3.987, 7.09], [2.693, 7.26, 8.703], [3.16, 2.167, 0.157], [6.196, 9.369, 2.881], [0.208, 6.874, 6.708], [9.546, 8.271, 9.89], [3.788, 2.174, 3.265]]}}, "run_times": ["melt and quench on the learned potential PET-MAD-S 1.6 (with VASP's single points, to correct its pressure), 6 runs (98 to 103 atoms): 2,833 to 8,096 s each on 4 vCPUs (AMD EPYC, Intel Xeon).", "r²SCAN+rVV10 relaxation in VASP, 6 runs (98 to 103 atoms): 263 to 503 s each on 16 vCPUs (AMD EPYC, Intel Xeon).", "r²SCAN response to a field in VASP, 4 runs (98 to 100 atoms): 1,167 to 2,490 s each on 16 vCPUs (AMD EPYC).", "r²SCAN response to a field in VASP (again, by damped steps, as the Born charges had missed their sum rule), 3 runs (100 atoms): 1,241 to 2,400 s each on 16 vCPUs (AMD EPYC, Intel Xeon).", "r²SCAN+rVV10 force constants in VASP, 4 runs (98 to 100 atoms): 507 to 675 s each on 16 vCPUs (AMD EPYC).", "r²SCAN+rVV10 elastic constants in VASP, 6 runs (98 to 103 atoms): 654 to 1,532 s each on 16 vCPUs (AMD EPYC).", "HSE06 levels in VASP, 4 runs (98 to 100 atoms): 120 to 163 s each on 16 vCPUs (AMD EPYC, Intel Xeon).", "r²SCAN optical spectrum in VASP, 4 runs (98 to 100 atoms): 346 to 605 s each on 16 vCPUs (AMD EPYC, Intel Xeon)."]}